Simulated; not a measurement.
{"subject": "A step of wet etching: the Ge–Si bond of Ge(SiH₃)(OH)₂–SiH₃, attacked in water by H₂O₂ with F⁻, as an oxidant, with 3 further water molecules", "context": "The cluster is a free molecule that stands for one site of SiGe, with no lattice to hold it. The etchant is met in buffered HF with H₂O₂. Clusters and etchants are crossed systematically, so this needn't be a workable etch, and one step's rate isn't a film's etch rate.", "cluster_smiles": "[OH][Ge:1]([OH])([SiH3])[SiH3:2]", "etchant_smiles": "[OH:3][OH:4].[F-]", "numbered_atoms": "1 is the centre, 2 leaves it, and 3 or an atom like it attacks, and parts from 4. Protons on N, O, S and halogens are free to move, so the names are of the starting forms.", "total_charge": -1, "method": {"search": "A learned potential (OrbMol-v2), with a correction for the solvent that we fitted to DFT, searched at random for the complexes, intermediates and saddles, with protons passing directly or by way of the other molecules. It kept only paths on which the named etchant breaks the named bond, though a water may bind the centre too, and which leave the cluster's other bonds whole. So an attack by another of the molecules, on another bond or on a capping group may be faster. Most of that search ran on a quicker network that we taught to copy the potential, which then refined the lowest. A further search sought only a 1,2-shift, in which the oxidant's O binds one end of the bond, and the other end moves on to it as the oxidant splits. All structures are closed shells, so no path by way of radicals, or of the solid's own electrons and holes, was searched.", "structures_and_vibrations": "B3LYP-D4 in PySCF, in a C-PCM continuum of water with SMD's radii (but at least 2 Å for metals), then converged the lowest candidates, followed each saddle downhill to both its ends by relaxations in short steps, and gave the vibrations, by differences of its forces. Its basis is def2-SVP on H to F, and def2-TZVP on heavier atoms without the main groups' f functions, with diffuse functions on N, chalcogens and halogens. Every structure, vibration and energy here is from DFT or beyond. ", "energies": "Final energies are single points by PySCF, in the def2-TZVPD basis with density fitting, in SMD's continuum of water at 25 °C, with SMD18's radii for Br and I and at least 2 Å for each metal. Elements past Kr have def2's scalar-relativistic core potentials, and there is no other relativity, no spin–orbit coupling and no counterpoise correction. The second continuum is C-PCM, with 1.2 times the van der Waals radii (1.32 Å for H, and at least 2.4 Å for metals) and no surface tensions. The values in a vacuum are on the same structures. There most ions with two or more negative charges don't bind their last electrons, which only the basis holds in. CCSD(T) is a composite estimate of its basis limit in a vacuum, with ωB97M-V's solvation energy added: Hartree–Fock in quadruple zeta, MP2's correlation extrapolated from triple and quadruple zeta (both by PySCF), and Psi4's DLPNO-CCSD(T) less its local MP2 in triple zeta, with its normal cut-offs, but for a tight one on pairs and looser ones on triples. The bases are jun-cc-pV(n+d)Z for H, B to F and Al to Cl, cc-pwCVnZ for the d block, and aug-cc-pwCVnZ less its highest diffuse shell for the heavier p block, with core potentials from Cu on. The d block's outer cores and the heavier p block's d shells are correlated, and other cores are frozen. On 14 small reactions of ours, the local approximation was 0.014 eV (0.6% of their mean size) from canonical CCSD(T) on average, and at most 0.04 eV (3%), and bound every complex a little too weakly.", "charges_and_bond_orders": "Charges, Wiberg's bond orders (both in intrinsic atomic orbitals) and frontier levels are ωB97M-V's in SMD. Atoms are numbered by their lines in that point's own structure, and angles are in degrees.", "free_energies": "A free energy adds to each method's energy the zero-point and thermal terms of a rigid rotor and harmonic oscillator, with Grimme's free-rotor entropy for soft modes, at 1 mol/L. Each state is the lowest arrangement that was found for it, with no symmetry number or entropy of conformers, so values are for one bond. Changes of conformer and of hydrogen bonds, the moves of protons away from an intermediate's centre or within the reactants' and products' complexes, and a metal's uptake of water are all taken to be fast.", "barriers_and_rates": "The barrier is the largest rise in free energy along the path, from the separate reactants, their complex, or any intermediate that is reached before that rise's top. B3LYP-D4, with estimated thermal terms, judges which minima off the path are so reached. But where such a minimum seemed deep enough to raise the barrier, and its way in lay within about 30 kJ/mol of that top, ωB97M-V at 25 °C settles it for all methods. Every method's barrier is along the path that is lowest by ωB97M-V, which needn't be its own lowest. Rates are Eyring's, with no tunnelling or recrossing. The continuum is that of pure water at 25 °C at every temperature, which is a rough stand-in for a hot or concentrated bath, and its own entropy is counted in the energy. Bringing molecules together costs a gas's entropy here, so a barrier from the separate reactants probably grows too fast with temperature, by roughly 15 kJ/mol in 100 K, and these rates give no reliable activation energy."}, "known_errors": "These calculations missed their check against measurements, in every method. On 31 measured rates of molecules in water, ωB97M-V's barriers are 13 kJ/mol (17%) off on average, which is over a hundredfold in rate. It orders 49 of 53 clearly different pairs of molecules' rates rightly, but its differences are about as far off as the measured ones are large. Against 19 etch rates of Si, Ge and their compounds, each taken as one site's barrier, it's 27 kJ/mol (30%) off, and orders only 16 of 21 clear pairs rightly, so it doesn't predict selectivities. Its 22 activation energies are 30 kJ/mol (51%) too low on average. No molecule tested an oxidation, fluoride's attack on Si, or any bond of Si or Ge but Si–O, and nothing tested HfO₂, ZrO₂, a low-k film or any III–V compound but AlN. For bonds of Ge, ωB97M-V rightly makes SiGe slower than Si in TMAH, but with a barrier 40 kJ/mol (46%) too high. That of Ge in H₂O₂ is 57 (83%) too high, which wrongly makes it slower than Si there, though it really etches far faster. In our oxidations by peroxides, ωB97M-V is on average 14 kJ/mol (about 12% of the barrier) above CCSD(T) at 100 highest saddles whose O–O is over 1.7 Å, by up to 49, but on average level with it at 292 shorter ones. So a barrier with a long O–O is probably too high, and its choice between two mechanisms with unlike O–O lengths is unreliable. The products' complex is the lowest oxidised form that was found, which may lie further steps beyond the last saddle. In our own tests, three new searches in place of the one, with an earlier and less thorough way of following them up, moved 102 barriers by 4 kJ/mol (6%) on average, 13 of them by over 10, and by at most 26. Converging and vibrating the structures again in a triple-zeta basis on every atom moved 21 smaller cases' barriers by 1.2 kJ/mol (1.4%) on average, and by at most 4. The forces leave out the grid's response. Adding it, on a finer grid, moved 34 structures' free energies by 0.3 kJ/mol on average (0.4% of a typical barrier), and by at most 3.", "separate_reactants": {"about": "The zero of every level is the cluster alone at 1 mol/L, and the etchant together with its waters at 1 mol/L, each in the continuum. That leaves out the coming together of F⁻ and H₂O₂ from a dilute bath, whose free energy is −6 kJ/mol by ωB97M-V at 1 mol/L, from three waters round each. The etchant's waters are arranged as in a further search, for forms with fewer hydrogen bonds, whose softer vibrations lower the free energy. ", "cluster": {"centre": "Ge2", "centre's_charge": 0.85, "centre's_neighbours": [{"atoms": "Ge2–Si5", "group": "SiH₃, which leaves", "length_ang": 2.409, "bond_order": 0.93, "charge": 0.41}, {"atoms": "Ge2–O1", "group": "OH", "length_ang": 1.83, "bond_order": 0.74, "charge": -0.89, "hydrogen_bonds_accepted": 0, "angle_from_the_leaving_atom": 109}, {"atoms": "Ge2–O3", "group": "OH", "length_ang": 1.83, "bond_order": 0.74, "charge": -0.89, "hydrogen_bonds_accepted": 0, "angle_from_the_leaving_atom": 110}, {"atoms": "Ge2–Si4", "group": "SiH₃", "length_ang": 2.398, "bond_order": 0.96, "charge": 0.44, "angle_from_the_leaving_atom": 123}], "highest_filled_eV": -9.511, "lowest_empty_eV": 0.824}, "etchant_with_its_waters": {"molecules": "H₂O₂ + F⁻ + 3 H₂O", "highest_filled_eV": -10.671, "imaginary_modes_counted_as_real_per_cm": ["10i"]}}, "mechanism": "oxidation in several steps", "lowest_path_found": [{"point": "the reactants' complex", "molecules": "GeSi₂H₈O₂ + H₂O₂ + F⁻ + 3 H₂O", "free_energy_at_25_C_kJ_per_mol": {"ωB97M-V": 32.0, "PBE0-D3(BJ)": 24.8, "r²SCAN-D4": 19.8, "LC-ωPBE-D3(BJ)": 35.8, "ωB97M-V in C-PCM": 19.2}, "energy_without_thermal_terms_by_ωB97M-V_kJ_per_mol": -56.4, "centre": "Ge2", "centre's_charge": 0.83, "centre's_neighbours": [{"atoms": "Ge2–Si5", "group": "SiH₃, which leaves", "length_ang": 2.403, "bond_order": 0.96, "charge": 0.44}, {"atoms": "Ge2–O1", "group": "OH", "length_ang": 1.822, "bond_order": 0.75, "charge": -0.87, "hydrogen_bonds_accepted": 1, "angle_from_the_leaving_atom": 106}, {"atoms": "Ge2–O3", "group": "OH", "length_ang": 1.832, "bond_order": 0.74, "charge": -0.85, "hydrogen_bonds_accepted": 1, "angle_from_the_leaving_atom": 106}, {"atoms": "Ge2–Si4", "group": "SiH₃", "length_ang": 2.409, "bond_order": 0.93, "charge": 0.41, "angle_from_the_leaving_atom": 122}]}, {"point": "held point 1", "what": "No lower saddle was found for this part, in which Si5–F8 forms. In its place this is the structure relaxed with Si5–F8 held apart, from which DFT falls to the bonded side when it's let go.", "force_left_on_that_bond_eV_per_ang": 0.02, "free_energy_at_25_C_kJ_per_mol": {"ωB97M-V": 56.1, "PBE0-D3(BJ)": 53.5, "r²SCAN-D4": 51.9, "LC-ωPBE-D3(BJ)": 58.3, "ωB97M-V in C-PCM": 49.8}, "energy_without_thermal_terms_by_ωB97M-V_kJ_per_mol": -18.5, "centre": "Ge2", "centre's_charge": 0.84, "centre's_neighbours": [{"atoms": "Ge2–Si5", "group": "SiH₃, which leaves", "length_ang": 2.405, "bond_order": 0.93, "charge": 0.43}, {"atoms": "Ge2–O1", "group": "OH", "length_ang": 1.829, "bond_order": 0.75, "charge": -0.88, "hydrogen_bonds_accepted": 0, "angle_from_the_leaving_atom": 113}, {"atoms": "Ge2–O3", "group": "OH", "length_ang": 1.844, "bond_order": 0.71, "charge": -0.84, "hydrogen_bonds_accepted": 1, "angle_from_the_leaving_atom": 101}, {"atoms": "Ge2–Si4", "group": "SiH₃", "length_ang": 2.403, "bond_order": 0.95, "charge": 0.43, "angle_from_the_leaving_atom": 125}], "other_changing_bonds": [{"atoms": "Si5–F8", "length_ang": 3.279, "bond_order": 0}]}, {"point": "intermediate 1", "what": "an intermediate with the bond whole", "molecules": "GeSi₂H₈O₂F⁻ + H₂O₂ + 3 H₂O", "free_energy_at_25_C_kJ_per_mol": {"ωB97M-V": 19.1, "PBE0-D3(BJ)": 21.5, "r²SCAN-D4": 18.6, "LC-ωPBE-D3(BJ)": 41.5, "ωB97M-V in C-PCM": 4.2}, "energy_without_thermal_terms_by_ωB97M-V_kJ_per_mol": -58.0, "centre": "Ge2", "centre's_charge": 0.57, "centre's_neighbours": [{"atoms": "Ge2–Si5", "group": "SiH₃(F), which leaves", "length_ang": 2.762, "bond_order": 0.52, "charge": 0.88}, {"atoms": "Ge2–O1", "group": "OH", "length_ang": 1.925, "bond_order": 0.63, "charge": -0.81, "hydrogen_bonds_accepted": 2, "angle_from_the_leaving_atom": 110}, {"atoms": "Ge2–O3", "group": "OH", "length_ang": 1.904, "bond_order": 0.67, "charge": -0.85, "hydrogen_bonds_accepted": 1, "angle_from_the_leaving_atom": 114}, {"atoms": "Ge2–Si4", "group": "SiH₃", "length_ang": 2.453, "bond_order": 0.95, "charge": 0.34, "angle_from_the_leaving_atom": 136}]}, {"point": "saddle 1", "what": "Between the two ends of its descents, Si5–O6 forms, Ge2–Si5 breaks and H12 moves from O6 to O1.", "unstable_mode_per_cm": "547i", "that_mode_mostly_changes": ["O1–H12", "O6–H12"], "free_energy_at_25_C_kJ_per_mol": {"ωB97M-V": 50.4, "PBE0-D3(BJ)": 63.0, "r²SCAN-D4": 49.6, "LC-ωPBE-D3(BJ)": 85.2, "ωB97M-V in C-PCM": 36.9}, "energy_without_thermal_terms_by_ωB97M-V_kJ_per_mol": -19.6, "centre": "Ge2", "centre's_charge": 0.37, "centre's_neighbours": [{"atoms": "Ge2–Si5", "group": "SiH₃(F)(O), which leaves", "length_ang": 4.028, "bond_order": 0, "charge": 1.08}, {"atoms": "Ge2–O1", "group": "OH", "length_ang": 2.009, "bond_order": 0.55, "charge": -0.74, "hydrogen_bonds_accepted": 2, "angle_from_the_leaving_atom": 68}, {"atoms": "Ge2–O3", "group": "OH", "length_ang": 1.929, "bond_order": 0.68, "charge": -0.85, "hydrogen_bonds_accepted": 1, "angle_from_the_leaving_atom": 85}, {"atoms": "Ge2–Si4", "group": "SiH₃", "length_ang": 2.499, "bond_order": 0.98, "charge": 0.31, "angle_from_the_leaving_atom": 160}], "other_changing_bonds": [{"atoms": "O1–H12", "length_ang": 1.217, "bond_order": 0.42}, {"atoms": "Si5–O6", "length_ang": 2.131, "bond_order": 0.26}, {"atoms": "O6–H12", "length_ang": 1.198, "bond_order": 0.43}]}, {"point": "intermediate 2", "what": "an intermediate with the bond broken and nothing in its place", "molecules": "GeSiH₆O₂ + SiH₄O₂F⁻ + 3 H₂O", "free_energy_at_25_C_kJ_per_mol": {"ωB97M-V": 16.6, "PBE0-D3(BJ)": 31.4, "r²SCAN-D4": 22.4, "LC-ωPBE-D3(BJ)": 54.4, "ωB97M-V in C-PCM": 1.3}, "energy_without_thermal_terms_by_ωB97M-V_kJ_per_mol": -69.5, "centre": "Ge2", "centre's_charge": 0.41, "centre's_neighbours": [{"atoms": "Ge2–Si5", "group": "SiH₃(F)(O), which leaves", "length_ang": 5.203, "bond_order": 0, "charge": 1.07}, {"atoms": "Ge2–O1", "group": "OH₂", "length_ang": 2.091, "bond_order": 0.46, "charge": -0.71, "hydrogen_bonds_accepted": 0, "angle_from_the_leaving_atom": 49}, {"atoms": "Ge2–O3", "group": "OH", "length_ang": 1.917, "bond_order": 0.71, "charge": -0.84, "hydrogen_bonds_accepted": 1, "angle_from_the_leaving_atom": 113}, {"atoms": "Ge2–Si4", "group": "SiH₃", "length_ang": 2.504, "bond_order": 0.98, "charge": 0.3, "angle_from_the_leaving_atom": 53}], "imaginary_modes_counted_as_real_per_cm": ["8i"]}, {"point": "saddle 2", "what": "Between the two ends of its descents, Si5–F8 breaks.", "unstable_mode_per_cm": "100i", "that_mode_mostly_changes": ["Si5–F8"], "free_energy_at_25_C_kJ_per_mol": {"ωB97M-V": 68.8, "PBE0-D3(BJ)": 81.9, "r²SCAN-D4": 67.8, "LC-ωPBE-D3(BJ)": 108.0, "ωB97M-V in C-PCM": 51.6}, "energy_without_thermal_terms_by_ωB97M-V_kJ_per_mol": -20.6, "centre": "Ge2", "centre's_charge": 0.39, "centre's_neighbours": [{"atoms": "Ge2–Si5", "group": "SiH₃(O), which leaves", "length_ang": 5.916, "bond_order": 0, "charge": 0.99}, {"atoms": "Ge2–O1", "group": "OH₂", "length_ang": 2.103, "bond_order": 0.46, "charge": -0.7, "hydrogen_bonds_accepted": 0, "angle_from_the_leaving_atom": 50}, {"atoms": "Ge2–O3", "group": "OH", "length_ang": 1.905, "bond_order": 0.72, "charge": -0.85, "hydrogen_bonds_accepted": 1, "angle_from_the_leaving_atom": 61}, {"atoms": "Ge2–Si4", "group": "SiH₃", "length_ang": 2.502, "bond_order": 0.98, "charge": 0.31, "angle_from_the_leaving_atom": 126}], "other_changing_bonds": [{"atoms": "Si5–F8", "length_ang": 2.434, "bond_order": 0.12}]}, {"point": "intermediate 3", "what": "an intermediate with the bond broken and nothing in its place", "molecules": "GeSiH₆O₂ + SiH₄O₂ + F⁻ + 3 H₂O", "free_energy_at_25_C_kJ_per_mol": {"ωB97M-V": 45.4, "PBE0-D3(BJ)": 57.0, "r²SCAN-D4": 43.7, "LC-ωPBE-D3(BJ)": 85.1, "ωB97M-V in C-PCM": 27.7}, "energy_without_thermal_terms_by_ωB97M-V_kJ_per_mol": -45.8, "centre": "Ge2", "centre's_charge": 0.39, "centre's_neighbours": [{"atoms": "Ge2–Si5", "group": "SiH₃(O), which leaves", "length_ang": 5.424, "bond_order": 0, "charge": 1.02}, {"atoms": "Ge2–O1", "group": "OH₂", "length_ang": 2.142, "bond_order": 0.43, "charge": -0.71, "hydrogen_bonds_accepted": 0, "angle_from_the_leaving_atom": 87}, {"atoms": "Ge2–O3", "group": "OH", "length_ang": 1.9, "bond_order": 0.74, "charge": -0.87, "hydrogen_bonds_accepted": 1, "angle_from_the_leaving_atom": 68}, {"atoms": "Ge2–Si4", "group": "SiH₃", "length_ang": 2.498, "bond_order": 0.98, "charge": 0.32, "angle_from_the_leaving_atom": 159}]}, {"point": "saddle 3", "what": "Between the two ends of its descents, Ge2–O7 forms, O6–O7 breaks, H21 moves from O10 to O6 and H25 moves from O1 to O10.", "unstable_mode_per_cm": "334i", "that_mode_mostly_changes": ["O6–O7", "Ge2–O7"], "free_energy_at_25_C_kJ_per_mol": {"ωB97M-V": 86.0, "PBE0-D3(BJ)": 81.9, "r²SCAN-D4": 49.2, "LC-ωPBE-D3(BJ)": 128.3, "ωB97M-V in C-PCM": 71.5}, "energy_without_thermal_terms_by_ωB97M-V_kJ_per_mol": 2.7, "centre": "Ge2", "centre's_charge": 0.57, "centre's_neighbours": [{"atoms": "Ge2–Si5", "group": "SiH₃(O), which leaves", "length_ang": 2.997, "bond_order": 0.24, "charge": 0.89}, {"atoms": "Ge2–O1", "group": "OH₂", "length_ang": 2.056, "bond_order": 0.46, "charge": -0.72, "hydrogen_bonds_accepted": 0, "angle_from_the_leaving_atom": 108}, {"atoms": "Ge2–O3", "group": "OH", "length_ang": 1.862, "bond_order": 0.75, "charge": -0.92, "hydrogen_bonds_accepted": 0, "angle_from_the_leaving_atom": 120}, {"atoms": "Ge2–Si4", "group": "SiH₃", "length_ang": 2.464, "bond_order": 0.95, "charge": 0.35, "angle_from_the_leaving_atom": 135}, {"atoms": "Ge2–O7", "group": "O(O)(Si)", "length_ang": 2.525, "bond_order": 0.19, "charge": -0.57, "hydrogen_bonds_accepted": 0, "angle_from_the_leaving_atom": 35}], "other_changing_bonds": [{"atoms": "O6–O7", "length_ang": 1.592, "bond_order": 0.85}]}, {"point": "the products' complex", "molecules": "GeSi₂H₈O₃ + F⁻ + 4 H₂O", "free_energy_at_25_C_kJ_per_mol": {"ωB97M-V": -436.4, "PBE0-D3(BJ)": -420.9, "r²SCAN-D4": -436.7, "LC-ωPBE-D3(BJ)": -426.6, "ωB97M-V in C-PCM": -443.1}, "energy_without_thermal_terms_by_ωB97M-V_kJ_per_mol": -518.7, "centre": "Ge2", "centre's_charge": 1.3, "centre's_neighbours": [{"atoms": "Ge2–Si5", "group": "SiH₃(O), which leaves", "length_ang": 3.195, "bond_order": 0, "charge": 1.01}, {"atoms": "Ge2–O1", "group": "OH", "length_ang": 1.789, "bond_order": 0.8, "charge": -0.9, "hydrogen_bonds_accepted": 0}, {"atoms": "Ge2–O3", "group": "OH", "length_ang": 1.781, "bond_order": 0.82, "charge": -0.9, "hydrogen_bonds_accepted": 0}, {"atoms": "Ge2–Si4", "group": "SiH₃", "length_ang": 2.39, "bond_order": 0.93, "charge": 0.44}, {"atoms": "Ge2–O6", "group": "O(Si)", "length_ang": 1.828, "bond_order": 0.65, "charge": -0.98, "hydrogen_bonds_accepted": 1}], "imaginary_modes_counted_as_real_per_cm": ["10i"]}], "barrier": {"at_25_C_kJ_per_mol": {"ωB97M-V": 86.0, "PBE0-D3(BJ)": 81.9, "r²SCAN-D4": 67.8, "LC-ωPBE-D3(BJ)": 128.3, "ωB97M-V in C-PCM": 71.5}, "range_over_the_methods_kJ_per_mol": 60.5, "that_range_as_percent_of_ωB97M-V's_barrier": 70, "by_ωB97M-V_it_runs": "from the separate reactants to saddle 3", "its_parts_by_ωB97M-V_kJ_per_mol": {"energy_in_a_vacuum": -77.2, "the_continuum": 80.0, "zero_point_energy": 13.5, "thermal_enthalpy": -8.4, "minus_T_times_entropy": 78.2}, "the_same_rise_by_the_structures'_B3LYP-D4_kJ_per_mol": 63.6}, "rates": [{"celsius": 25, "barrier_by_ωB97M-V_kJ_per_mol": 86.0, "log10_of_the_rate_per_second_with_1_mol_per_L_of_etchant_with_its_parts_together": {"ωB97M-V": -2.3, "PBE0-D3(BJ)": -1.6, "r²SCAN-D4": 0.9, "LC-ωPBE-D3(BJ)": -9.7, "ωB97M-V in C-PCM": 0.3}}, {"celsius": 80, "barrier_by_ωB97M-V_kJ_per_mol": 99.7, "log10_of_the_rate_per_second_with_1_mol_per_L_of_etchant_with_its_parts_together": {"ωB97M-V": -1.9, "PBE0-D3(BJ)": -1.4, "r²SCAN-D4": 0.7, "LC-ωPBE-D3(BJ)": -8.1, "ωB97M-V in C-PCM": 0.3}}], "net_reaction": {"about": "That bond's reaction with the neutral reagent, between separate molecules in the continuum with no explicit water, each at 1 mol/L but for water, which is pure. The path's own products may differ from these, as by taking up water. Against eight measured equilibria, ωB97M-V's net reactions are 28 kJ/mol (109%) too favourable for the four in which HF replaces a borate's OH, and 6 (47%) off on average for the rest.", "smiles": "OO + [OH][Ge]([OH])([SiH3])[SiH3] >> O + [OH][Ge]([OH])([SiH3])[O][SiH3]", "free_energy_at_25_C_kJ_per_mol": {"ωB97M-V": -456.6, "PBE0-D3(BJ)": -434.8, "r²SCAN-D4": -448.8, "LC-ωPBE-D3(BJ)": -449.6, "CCSD(T)": -465.3, "ωB97M-V in C-PCM": -457.1}, "energy_without_thermal_terms_by_ωB97M-V_kJ_per_mol": -472.5}, "other_saddles_or_held_points": {"about": "These are the structures' own B3LYP-D4 energies, with no thermal terms, above the reactants' complex. None is on the paths above.", "list": [{"between": ["intermediate 3", "an intermediate with the bond whole"], "is_a_saddle": false, "energy_kJ_per_mol": 43.7, "changing_bonds_ang": ["Ge–Si 2.94"]}, {"between": ["the products' complex", "intermediate 3"], "is_a_saddle": true, "energy_kJ_per_mol": 48.7, "changing_bonds_ang": ["Ge–O 2.49", "O–H 1.04", "O–O 1.61", "F–H 1.43"]}, {"between": ["the products' complex", "an adduct"], "is_a_saddle": true, "energy_kJ_per_mol": 96.7, "changing_bonds_ang": ["Ge–Si 2.48", "Ge–O 2.06", "Si–O 2.46", "O–O 1.57"]}, {"between": ["the reactants' complex", "the products' complex"], "is_a_saddle": true, "energy_kJ_per_mol": 107.6, "changing_bonds_ang": ["Ge–Si 2.49", "Ge–O 2.06", "Si–O 2.36", "O–O 1.61", "O–H 1.29", "F–H 1.07"]}]}, "starts_in_the_search": 14599, "series": ["Ge–SiH₃, with OH or SiH₃ on the centre, in which what changes is the number of SiH₃ groups on the centre", "Ge(SiH₃)–SiH₃, with H or OH on the centre, in which what changes is the number of OH groups on the centre", "Ge(SiH₃)–SiH₃, with OH or F on the centre, in which what changes is the number of F groups on the centre", "M(OH)₂ with two M′H₃ groups, one of which leaves, in which what changes is the elements M and M′", "Ge(SiH₃)(OH)₂–SiH₃ with each etchant"], "structures_ang": {"the separate cluster": ["O -0.869 -1.745 0.795", "Ge -0.064 -0.153 0.389", "O 0.074 0.758 1.970", "Si 2.197 -0.765 -0.128", "Si -1.464 1.079 -1.136", "H -1.830 -1.659 0.901", "H -0.764 1.171 2.234", "H 2.761 -1.532 1.010", "H 2.994 0.466 -0.354", "H 2.204 -1.599 -1.355", "H -0.835 2.392 -1.423", "H -1.609 0.303 -2.392", "H -2.795 1.282 -0.510"], "the reactants' complex": ["O -0.966 -0.977 -0.329", "Ge -0.537 -0.251 1.285", "O 0.692 1.065 0.949", "Si -2.512 0.800 2.179", "Si 0.641 -1.964 2.490", "O 2.992 -1.053 0.022", "O 2.972 0.370 -0.231", "F -1.451 0.845 -2.098", "O 0.676 0.273 -3.476", "O 1.179 -1.859 -1.760", "O -0.556 2.819 -0.714", "H -1.227 -0.274 -0.997", "H 0.281 1.781 0.394", "H -3.537 -0.238 2.456", "H -3.043 1.770 1.188", "H -2.176 1.510 3.439", "H 1.827 -1.371 3.154", "H 1.049 -3.039 1.555", "H -0.266 -2.528 3.522", "H 2.361 -1.402 -0.674", "H 2.129 0.657 0.228", "H 0.397 0.034 -4.372", "H -0.167 0.513 -2.994", "H 0.386 -1.655 -1.202", "H 1.122 -1.167 -2.461", "H -0.958 2.092 -1.275", "H -1.305 3.250 -0.276"], "held point 1": ["O -1.128 -1.603 -3.360", "Ge 0.162 -0.929 -2.254", "O 0.601 -2.312 -1.116", "Si 2.000 -0.547 -3.755", "Si -0.706 0.686 -0.697", "O -1.813 0.020 3.099", "O -0.484 -0.539 3.022", "F -1.749 2.249 1.990", "O 0.450 3.510 1.903", "O -0.766 -2.524 1.220", "O 1.690 1.277 3.046", "H -1.986 -1.695 -2.915", "H 0.960 -3.094 -1.564", "H 2.328 -1.817 -4.451", "H 1.615 0.487 -4.746", "H 3.175 -0.083 -2.976", "H 0.308 0.816 0.367", "H -0.910 1.977 -1.396", "H -1.991 0.156 -0.190", "H -1.734 0.923 2.618", "H -0.571 -1.231 2.308", "H -0.440 3.031 1.901", "H 0.688 3.607 0.970", "H -0.271 -2.494 0.363", "H -1.698 -2.612 0.968", "H 1.334 2.093 2.625", "H 0.936 0.652 3.018"], "intermediate 1": ["O -0.179 0.471 0.739", "Ge 1.427 -0.530 0.385", "O 0.682 -2.282 0.419", "Si 1.307 -0.283 -2.052", "Si 3.313 -0.051 2.346", "O -3.104 -0.813 -0.028", "O -2.325 0.187 -0.717", "F 4.447 0.251 3.581", "O -3.159 2.811 -0.713", "O -0.367 3.117 -0.149", "O -1.644 -2.948 -0.687", "H -0.227 2.195 0.166", "H 0.820 -2.691 1.287", "H 0.060 -0.828 -2.664", "H 1.416 1.145 -2.470", "H 2.449 -0.999 -2.695", "H 3.292 1.313 1.771", "H 2.187 -0.460 3.218", "H 4.077 -1.105 1.644", "H -3.426 3.044 -1.615", "H -1.511 0.292 -0.126", "H -3.002 1.837 -0.737", "H -0.339 0.534 1.693", "H -2.627 -1.654 -0.290", "H -1.320 3.136 -0.377", "H -1.489 -2.977 -1.643", "H -0.758 -2.712 -0.286"], "saddle 1": ["O -0.578 0.023 -0.331", "Ge -0.498 -0.465 1.617", "O 1.361 -0.980 1.613", "Si -1.259 -2.806 1.185", "Si 0.912 3.251 0.961", "O 0.335 2.206 -0.805", "O -0.712 2.854 -1.558", "F 1.519 4.340 -0.120", "O -3.244 0.308 -1.017", "O 0.476 -1.761 -2.093", "O 2.454 -2.384 -0.352", "H -0.099 1.113 -0.579", "H 1.896 -0.207 1.848", "H -1.411 -3.566 2.466", "H -0.380 -3.653 0.321", "H -2.613 -2.839 0.548", "H 1.395 3.976 2.195", "H -0.560 3.326 1.144", "H 1.636 1.964 1.096", "H -2.290 0.211 -0.784", "H -1.383 3.060 -0.878", "H -3.270 1.079 -1.604", "H -0.216 -0.642 -0.975", "H 1.235 -2.061 -1.527", "H -0.087 -2.543 -2.194", "H 3.296 -1.963 -0.584", "H 2.086 -1.839 0.405"], "intermediate 2": ["O -1.198 1.473 0.239", "Ge 0.076 2.724 -0.848", "O 1.478 2.666 0.458", "Si 1.171 0.885 -2.149", "Si -1.873 -1.980 -1.918", "O -1.825 -0.940 -0.380", "O -1.607 -1.722 0.821", "F -1.949 -2.804 -3.467", "O 1.830 0.584 2.029", "O 1.087 -1.830 1.019", "O -0.690 1.204 2.863", "H -1.397 0.519 -0.062", "H 1.413 3.449 1.027", "H 0.361 0.369 -3.291", "H 2.404 1.467 -2.771", "H 1.634 -0.310 -1.383", "H -2.977 -2.813 -1.361", "H -2.153 -0.668 -2.572", "H -0.486 -2.469 -1.679", "H 2.660 0.673 2.519", "H -0.613 -1.755 0.890", "H 1.776 1.374 1.410", "H -1.020 1.423 1.222", "H 1.417 -1.886 0.109", "H 1.412 -0.956 1.352", "H 0.244 0.904 2.754", "H -1.175 0.422 3.169"], "saddle 2": ["O -1.446 -1.007 -0.401", "Ge -1.353 -1.418 1.660", "O 0.403 -0.707 1.859", "Si -0.531 -3.733 1.188", "Si 0.073 3.480 -1.337", "O -0.343 2.858 0.205", "O 0.640 2.082 0.940", "F 1.692 1.668 -1.200", "O 0.883 -0.788 -1.602", "O -2.634 1.383 -0.291", "O 2.503 -1.610 0.500", "H -1.897 -0.119 -0.468", "H 0.368 0.264 1.753", "H 0.258 -4.298 2.328", "H 0.334 -3.875 -0.023", "H -1.675 -4.676 0.988", "H -1.028 4.489 -1.345", "H 1.350 4.219 -1.354", "H -0.185 2.613 -2.502", "H 1.493 -1.239 -0.975", "H 1.227 1.757 0.168", "H 1.160 0.166 -1.529", "H -0.549 -0.921 -0.867", "H -1.883 1.926 0.039", "H -3.252 1.325 0.454", "H 2.651 -2.538 0.735", "H 1.743 -1.302 1.074"], "intermediate 3": ["O -1.430 -1.446 -0.002", "Ge -0.849 -1.229 2.049", "O 0.998 -1.123 1.616", "Si -0.730 -3.716 2.245", "Si 0.670 3.813 0.749", "O 0.256 2.185 0.551", "O 1.502 1.442 0.440", "F 1.513 0.545 -1.870", "O 1.018 -1.915 -1.016", "O -1.921 1.016 -0.811", "O -0.626 1.061 -3.229", "H -1.678 -0.529 -0.337", "H 1.216 -0.195 1.391", "H -0.106 -4.143 3.537", "H 0.062 -4.385 1.166", "H -2.081 -4.358 2.225", "H -0.651 4.465 0.885", "H 1.491 3.974 1.969", "H 1.406 4.295 -0.440", "H 1.216 -1.765 -0.060", "H 1.484 1.103 -0.536", "H 1.225 -1.034 -1.422", "H -0.615 -1.696 -0.526", "H -1.570 1.038 -1.736", "H -1.219 1.459 -0.291", "H 0.232 0.849 -2.762", "H -0.812 0.290 -3.786"], "saddle 3": ["O -0.322 -0.252 1.578", "Ge 1.395 0.490 0.725", "O 1.217 2.127 1.595", "Si 2.835 -0.626 2.385", "Si 1.076 0.328 -2.250", "O -0.575 -1.848 -1.931", "O 0.366 -0.803 -1.183", "F -2.197 1.019 0.560", "O -0.916 3.255 0.085", "O -0.672 -2.774 0.699", "O -2.664 -0.157 -1.706", "H -1.121 0.265 1.184", "H 0.565 2.663 1.092", "H 4.261 -0.228 2.207", "H 2.458 -0.320 3.796", "H 2.774 -2.107 2.216", "H 2.559 0.313 -2.301", "H 0.614 -0.156 -3.581", "H 0.580 1.722 -2.130", "H -1.414 -1.308 -1.900", "H -0.705 -2.594 -0.271", "H -1.437 2.420 0.228", "H -0.612 3.201 -0.834", "H -1.530 -3.170 0.915", "H -0.466 -1.202 1.302", "H -2.522 0.294 -0.826", "H -3.547 -0.552 -1.654"], "the products' complex": ["O -1.000 1.606 0.961", "Ge 0.466 0.714 1.465", "O 1.799 0.967 0.310", "Si 1.095 1.230 3.712", "Si -1.063 -2.037 2.011", "O 0.049 -1.056 1.283", "O 0.433 -1.788 -1.442", "F 1.095 0.667 -2.180", "O -2.268 -1.442 -1.853", "O 2.397 1.515 -4.284", "O -1.437 1.246 -1.686", "H -1.203 1.480 -0.009", "H 1.532 0.864 -0.648", "H -0.088 1.011 4.575", "H 2.199 0.318 4.091", "H 1.533 2.644 3.763", "H -2.374 -1.945 1.319", "H -0.567 -3.431 1.929", "H -1.240 -1.648 3.433", "H 0.412 -1.621 -0.477", "H 0.725 -0.916 -1.810", "H -1.313 -1.669 -1.717", "H -2.706 -1.714 -1.032", "H 1.982 2.353 -4.537", "H 1.891 1.214 -3.483", "H -0.493 1.079 -1.937", "H -1.855 0.359 -1.755"]}, "run_times": ["search by a learned potential (OrbMol-v2) plus a model of solvation, 3 runs (27 atoms): 285 to 724 s each on 32 vCPUs (AMD EPYC, Intel Xeon).", "convergence of saddles, with the descents to their ends, by B3LYP-D4 in C-PCM water, in PySCF, 11 runs (27 atoms): 222 to 1,363 s each on 8 vCPUs (AMD EPYC, Intel Xeon).", "relaxation of the lowest candidates by B3LYP-D4 in C-PCM water, in PySCF, 6 runs (27 atoms): 432 to 603 s each on 8 vCPUs (AMD EPYC).", "vibrations by B3LYP-D4 in C-PCM water, in PySCF, 10 runs (27 atoms): 475 to 799 s each on 32 vCPUs (AMD EPYC, Intel Xeon).", "def2-TZVPD single points in PySCF, in four functionals in SMD water, and in ωB97M-V also in C-PCM and a vacuum, 16 runs (3 to 27 atoms): 18 to 1,404 s each on 4 vCPUs (AMD EPYC, Intel Xeon).", "search by a learned potential (OrbMol-v2) plus a model of solvation, 5 runs (13 to 27 atoms): 35 to 497 s each on 16 vCPUs (AMD EPYC, Intel Xeon).", "relaxed scan of a bond by B3LYP-D4 in C-PCM water, in PySCF (27 atoms): 192 s on 8 vCPUs (AMD EPYC).", "relaxation of the lowest candidates by B3LYP-D4 in C-PCM water, in PySCF, 5 runs (3 to 14 atoms): 17 to 191 s each on 4 vCPUs (AMD EPYC).", "vibrations by B3LYP-D4 in C-PCM water, in PySCF, 2 runs (13 to 14 atoms): 110 to 160 s each on 16 vCPUs (Intel Xeon).", "vibrations by B3LYP-D4 in C-PCM water, in PySCF, 3 runs (3 to 14 atoms): 7 to 247 s each on 4 vCPUs (AMD EPYC).", "search by a learned potential (OrbMol-v2) plus a model of solvation, 2 runs (3 to 4 atoms): 10 to 60 s each on 4 vCPUs (AMD EPYC)."]}